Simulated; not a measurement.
{"formula": "Ba2GaSnP", "space_group": "P2_1/m", "property": "Seebeck coefficient against doping and temperature", "of": {"carriers": "electrons"}, "method": {"name": "Boltzmann equation at a constant relaxation time, on r²SCAN's bands with spin–orbit coupling and without rVV10", "program": "The DFT code and BoltzTraP2 26.3.1", "known_error": "In our tests on six undoped semimetals at 300 K, it had the wrong sign in four, and missed the measured coefficients by 9 to 177 μV/K. In later tests with the DFT code on ScAs and WSi₂, whose bands overlap by over 1 eV, it had the right signs, and missed their small coefficients by up to 7 μV/K. In our tests on 18 doped crystals with gaps under 1 eV in r²SCAN, it missed 76 measured coefficients by 24 μV/K in the median, and nine in ten by under 100. Our checks add no k-points between the lines that a note describes, so a value can occasionally be off by several times what they show, above all where many bands cross near an edge, as in a supercell."}, "notes": ["The undoped values hang on the gap, and the coefficient above all on the assumption that electrons and holes have the same relaxation time.", "Each mass is that of one parabolic band with as many electrons and the same conductivity or Seebeck coefficient. Those are of the electrons alone, and count the undoped crystal's own among them.", "The values without an axis are for grains of all orientations side by side. In so low a symmetry the axes are the conductivity's principal ones, which are found anew at each doping and temperature.", "While one sign of carrier conducts, the coefficient depends on how the relaxation time changes with energy, and not on its length. The second set of values has scattering in proportion to the density of states, which in doped crystals missed measurements by more, nearly always falling short, and sometimes had the wrong sign.", "The highest power factor is sought among the dopings of 10¹⁷ to 10²¹ per cm³ that give the coefficient the carriers' own sign, and leave the Fermi level within 0.5 eV of the gap.", "Doping only moves the Fermi level in the static crystal's bands, which is crude at 10²¹ per cm³. Phonon drag and polarons are left out, and whether the crystal can be so doped or so heated isn't calculated."], "caution": "Some of these results are doubtful; see the notes after them.", "structure": {"cell": {"a": 7.852, "b": 4.573, "c": 10.045, "beta": 107.56}, "sites": [["Ba", "2e", 0.1965, 0.25, 0.3975], ["Ba", "2e", 0.233, 0.25, 0.9675], ["Ga", "2e", 0.5208, 0.25, 0.7411], ["Sn", "2e", 0.6711, 0.25, 0.3001], ["P", "2e", 0.8254, 0.25, 0.8263]], "relaxed_in": "r²SCAN+rVV10", "starting_structure": "a calculated one from the Alexandria database"}, "values": {"net_doping_per_cm3": [1e+18, 1e+19, 1e+20, 1e+21], "seebeck_coefficient_microvolt_per_K": {"300 K": [27, -81, -154, -37], "600 K": [34, 13, -134, -70], "900 K": [26, 18, -61, -96]}, "seebeck_coefficient_with_scattering_by_density_of_states_microvolt_per_K": {"300 K": [136, 124, -88, -7], "600 K": [101, 102, 48, -32], "900 K": [83, 84, 74, -42]}, "seebeck_coefficient_by_axis_microvolt_per_K": {"best conducting": {"300 K": [92, -2, -154, -48], "600 K": [86, 69, -98, -87], "900 K": [69, 62, -16, -113]}, "second": {"300 K": [-170, -239, -149, -13], "600 K": [-118, -145, -184, -35], "900 K": [-97, -108, -160, -59]}, "third": {"300 K": [-54, -122, -177, -40], "600 K": [-96, -98, -174, -68], "900 K": [-116, -115, -130, -91]}}, "conductivity_over_relaxation_time_1e18_per_ohm_m_s": {"300 K": [1.3, 1.3, 5.2, 37], "600 K": [4.8, 4.7, 6.1, 34], "900 K": [9.0, 8.9, 9.1, 31]}, "conductivity_over_relaxation_time_by_axis_1e18_per_ohm_m_s": {"best conducting": {"300 K": [2.8, 2.4, 7.7, 63], "600 K": [11, 10, 10, 60], "900 K": [20, 20, 18, 58]}, "second": {"300 K": [0.79, 1.1, 6.5, 33], "600 K": [2.6, 2.8, 5.8, 28], "900 K": [4.5, 4.6, 6.3, 24]}, "third": {"300 K": [0.31, 0.34, 1.5, 15], "600 K": [1.1, 1.2, 1.9, 13], "900 K": [2.2, 2.2, 2.8, 12]}}, "undoped_seebeck_coefficient_microvolt_per_K": {"300 K": 39, "600 K": 36, "900 K": 27}, "undoped_seebeck_coefficient_with_scattering_by_density_of_states_microvolt_per_K": {"300 K": 136, "600 K": 101, "900 K": 83}, "undoped_seebeck_coefficient_by_axis_microvolt_per_K": {"best conducting": {"300 K": 101, "600 K": 87, "900 K": 69}, "second": {"300 K": -155, "600 K": -114, "900 K": -96}, "third": {"300 K": -50, "600 K": -96, "900 K": -116}}, "undoped_conductivity_over_relaxation_time_1e18_per_ohm_m_s": {"300 K": 1.3, "600 K": 4.8, "900 K": 9.0}, "undoped_conductivity_over_relaxation_time_by_axis_1e18_per_ohm_m_s": {"best conducting": {"300 K": 2.9, "600 K": 11, "900 K": 20}, "second": {"300 K": 0.77, "600 K": 2.6, "900 K": 4.5}, "third": {"300 K": 0.31, "600 K": 1.1, "900 K": 2.2}}, "undoped_carriers_of_each_sign_per_cm3": {"300 K": 7.5e+18, "600 K": 3.2e+19, "900 K": 7.5e+19}, "fermi_level_above_the_conduction_band_bottom_eV": {"300 K": [-0.05, -0.03, 0.03, 0.21], "600 K": [-0.08, -0.07, -0.01, 0.2], "900 K": [-0.1, -0.09, -0.04, 0.18]}, "conductivity_mass_in_electron_masses": {"300 K": [0.52, 0.52, 0.55, 0.76], "600 K": [0.61, 0.61, 0.62, 0.83], "900 K": [0.71, 0.71, 0.72, 0.91]}, "seebeck_mass_in_electron_masses": {"300 K": [1.5, 1.5, 1.5, 1.2], "600 K": [1.4, 1.4, 1.4, 1.2], "900 K": [1.3, 1.3, 1.3, 1.2]}, "highest_power_factor_over_relaxation_time_1e10_W_per_m_K2_s": {"300 K": 13, "600 K": 24, "900 K": 31}, "doping_at_that_power_factor_per_cm3": {"300 K": 1e+20, "600 K": 4e+20, "900 K": 7e+20}, "seebeck_coefficient_at_that_power_factor_microvolt_per_K": {"300 K": -135, "600 K": -126, "900 K": -115}, "gap_of_these_bands_eV": 0.04}, "ground_state": {"method": "r²SCAN+rVV10", "program": "dft", "energy_above_hull_meV_per_atom": 10, "magnetic_order": "none"}, "notes_on_the_results": {"notes": ["The undoped crystal's own electrons and holes change the coefficient by 10 μV/K or more up to 10¹⁹ per cm³ at 300 K, up to 10²⁰ at 600 K and up to 10²⁰ at 900 K, and the second set's often at heavier doping and lower temperature too. Those values, of which some even have their sign reversed, hang on the gap, and on giving electrons and holes the same relaxation time. r²SCAN usually makes a gap too narrow. HSE06 gives these bands a gap of 0.25 eV.", "The bands have a gap of 0.04 eV, against a gap or overlap of under 0.05 eV without spin–orbit coupling. A narrow gap or an overlap can change much with the method, and these results with it.", "Within 0.3 eV of their bottom, the conduction bands have minima at a point near k = (0.38, 0.44, −0.31) (2 valleys) and at the zone-boundary point k = (0.5, 0.5, −0.5) (one valley, 0.04 eV higher). Here k is in the reciprocal axes of the conventional cell. Valleys with a barrier of under 15 meV between them count as one. Where two bands cross, the interpolation can make the crossing look like a valley.", "The sums count the calculated bands' states within 1.2 eV of the band edges, with BoltzTraP2's limit on the Fermi function's argument (fd._FD_XMAX) set to 60. For the second set, our script finds the mean squared velocity at each energy in bins of 0.005 meV, on up to eight randomly shifted k-meshes.", "BoltzTraP2 interpolated the bands from 1,175 k-points that symmetry leaves distinct, and misses further points near the edges by about 1 meV. The crystal's lattice planes lie up to 9.6 Å apart, so each k-point near a band edge was put on a line of 12 across the zone, at right angles to those planes. As a check, the sums were repeated with lines of half as many, and with a Fourier series that is smoother from one line to the next, and on a coarser mesh of the interpolated bands, each time with other random shifts. That changes the given tables of Seebeck coefficients and conductivities by 1% or less, with a coefficient's size taken as at least 86 μV/K and at most 500.", "If the real crystal has a gap, even HSE06 may leave it too narrow or closed, since the structure was relaxed without one, which can move the bonds that set it.", "The remaining notes are on the crystal's structure and ground state.", "The ground state's bands, in r²SCAN+rVV10, touch or overlap only slightly, and that functional can close a real gap."]}, "run_times": {"this_property": ["r²SCAN single point (10 atoms, 32 k-points): 5 s on 4 vCPUs (AMD EPYC).", "r²SCAN single point (10 atoms, 270 k-points): 7 s on 16 vCPUs (AMD EPYC).", "r²SCAN single point with band energies, 3 runs (10 atoms, 140 k-points): from 8 s (bands at 15 k-points) to 30 s (bands at 201 k-points) on 16 vCPUs (Intel Xeon), summing to 51 s.", "r²SCAN single point with band energies (10 atoms, 140 k-points, bands at 9 k-points): 13 s on 4 vCPUs (AMD EPYC).", "r²SCAN+SOC single point with band energies, 4 runs (10 atoms, 144 k-points): from 25 s (bands at 39 k-points) to 1.7 min (bands at 256 k-points) on 16 vCPUs, summing to 4.0 min.", "r²SCAN+SOC single point with band energies, 3 runs (10 atoms, 144 k-points, bands at 233 k-points): 2.1 to 5.8 min each on 16 vCPUs (Intel Xeon), summing to 11 min.", "BoltzTraP2, band interpolation and Boltzmann transport, 4 runs (10 atoms, 9 bands): from 22 s to 57 s (both of those: 1,175 irreducible k-points) on 4 vCPUs (Intel Xeon), summing to 2.8 min.", "BoltzTraP2, band interpolation and search for valleys (10 atoms, 9 bands, 482 irreducible k-points): 15 s on 4 vCPUs (Intel Xeon).", "Together these used 4.4 vCPU-hours."]}}